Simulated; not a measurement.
{"formula": "Rb2N3", "space_group": "Fdd2", "property": "relaxed structure and formation energy", "method": {"name": "r²SCAN+rVV10", "program": "dft", "known_error": "On layered crystals in our tests, it missed measured formation enthalpies by 0.08 eV per atom and volumes by 1.9% on average. Its competing phases and elements may have used any of our builds. Put on one zero, their energies agreed within 0.13 meV per atom in nine of ten, but about one magnetic run in fifty ended in another state."}, "notes": ["A learned potential took the relaxation's first steps, and DFT finished it. No distortion of lower symmetry was looked for, except any that an order of spins or orbitals brings, so the crystal may be unstable against one.", "The hull is built from a list of measured and predicted phases of these elements, in the same method. Most of those were relaxed by a learned potential and then loosely by DFT, which in a few left the potential's cell as it was.", "The states at the Fermi level are averaged over about 0.1 eV.", "A label such as N1 counts that element's sites, in the structure's order.", "The formation energy is relative to bcc Rb and N₂ molecules.", "Our list of phases has no other structure of this formula, so none was compared.", "r²SCAN makes azides too stable beside N₂. In our tests without dispersion, 11 metal azides all came out below their measured formation enthalpies (Gray and Waddington, 1956, Proc. R. Soc. Lond. A 235, 106), by 0.5 to 1.1 eV for each N₃ group. So an azide can seem stable though the real one would release energy by giving off N₂."], "values": {"formation_energy_eV_per_atom": -0.124, "energy_above_hull_meV_per_atom": 97, "cohesive_energy_eV_per_atom": 3.33, "band_gap_eV": 0.0, "states_at_fermi_level_per_eV_per_atom": 0.2, "unenhanced_sommerfeld_coefficient_mJ_per_K2_per_mol_of_atoms": 0.48, "density_g_per_cm3": 1.84, "volume_Å3_per_atom": 38.52, "magnetic_order": "none", "dimensions_of_bonding": 2, "is_polar": true, "nearest_neighbours_Å": {"N–N": 1.18, "Rb–N": 2.96}, "neighbours": {"Rb": "3 N (1 at 2.96 and 2 at 2.98 Å) [RbN₃, with angles of 79 and 98°; 3 more N at 3.64 to 3.72 Å]", "N1": "2 N at 1.18 Å (180° apart)", "N2": "1 N at 1.18 Å and 3 Rb (1 at 2.96 and 2 at 2.98 Å)"}, "lowest_mixture_of_other_formulas": [{"formula": "RbN2", "space_group": "Cmcm", "share_of_atoms": 0.9, "formation_energy_eV_per_atom": -0.246, "structure_is_from": "Alexandria"}, {"formula": "Rb", "share_of_atoms": 0.1}], "energy_above_that_mixture_meV_per_atom": 97}, "structure": {"cell": {"a": 10.602, "b": 32.428, "c": 4.482}, "sites": [["Rb", "16b", 0.05, 0.1905, 0], ["N", "8a", 0, 0, 0.2499], ["N", "16b", 0.1089, 0.493, 0.7499]], "relaxed_in": "r²SCAN+rVV10", "before_relaxation": {"source": "a calculated one from the Alexandria database", "space_group": "Fdd2", "cell": {"a": 10.793, "b": 32.32, "c": 4.633}, "sites": [["Rb", "16b", 0.0492, 0.1899, 0], ["N", "8a", 0, 0, 0.2498], ["N", "16b", 0.1075, 0.4919, 0.7499]]}}, "notes_on_the_results": {"notes": ["The strongest bonds, judged by their lengths, form layers, and the shortest contact between those is Rb–Rb at 5.13 Å.", "No moments survive from a start with parallel spins."]}, "run_times": {"relaxation_and_ground_state": ["The learned potential PET-MAD, first guess at the structure, which DFT may not use (10 atoms): 8 s on 4 vCPUs (AMD EPYC).", "r²SCAN+rVV10 single point, 2 runs (10 atoms): 12 s (120 k-points, light settings) and 34 s (30 k-points, spin-polarised) on 4 vCPUs (Intel Xeon).", "r²SCAN+rVV10 single point (10 atoms, 120 k-points, spin-polarised, light settings): 11 s on 16 vCPUs (Intel Xeon).", "r²SCAN+rVV10 relaxation, 2 runs (10 atoms): 17 s (288 k-points, 2 steps) and 25 s (120 k-points, 7 steps) on 16 vCPUs (Intel Xeon).", "r²SCAN+rVV10 single point with band energies (10 atoms, 120 k-points, bands at 183 k-points): 19 s on 16 vCPUs (Intel Xeon).", "Together these used 23 vCPU-minutes."]}}